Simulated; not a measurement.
{"formula": "Sr6NiIr", "space_group": "C2/m", "property": "electric field gradients and quadrupole couplings", "method": {"name": "r²SCAN+rVV10", "program": "our DFT code", "known_error": "These runs use our DFT code's usual PAW data, as the ground state did."}, "notes": ["The gradients are for atoms at rest. Vzz is the tensor's principal value of largest size. A coupling is the size of eQVzz/h, for the isotope's tabulated quadrupole moment Q (Stone, IAEA, INDC(NDS)-0833, 2021). A site's number counts its element's sites in the structure's order.", "Spin–orbit coupling is left out, which can move the gradients at and beside Ir. In our tests it moved some heavy elements' by next to nothing, and Bi's in Bi₂Se₃ by over half.", "The gradients are those of the magnetic state, whose order, uneven filling of the orbitals or slight distortion can give a site a gradient or an asymmetry that the structure's symmetry forbids. Where it makes a site's atoms differ, the largest is given. An NQR line leaves out the hyperfine field of that order, which would split it."], "caution": "Some of these results are doubtful; see the notes after them.", "values": {"sites": {"Sr1": {"Vzz_1e21_V_per_m2": -7.05, "asymmetry": 0.03, "isotope": "87Sr", "quadrupole_coupling_size_MHz": 52.0, "highest_NQR_line_MHz": 8.66}, "Sr2": {"Vzz_1e21_V_per_m2": 3.39, "asymmetry": 0.93, "isotope": "87Sr", "quadrupole_coupling_size_MHz": 25.0, "highest_NQR_line_MHz": 3.87}, "Ni": {"Vzz_1e21_V_per_m2": 0.38, "asymmetry": 0.18, "isotope": "61Ni", "quadrupole_coupling_size_MHz": 1.48, "highest_NQR_line_MHz": 0.747}, "Ir": {"Vzz_1e21_V_per_m2": 0.85, "asymmetry": 0.02, "Vzz_axis": "at 43° to its shortest bond (to Sr)", "isotope": "191Ir", "quadrupole_coupling_size_MHz": 16.9, "highest_NQR_line_MHz": 8.44}}}, "structure": {"cell": {"a": 7.331, "b": 12.716, "c": 7.327, "beta": 107.37}, "sites": [["Sr", "4i", 0.2513, 0, 0.7471], ["Sr", "8j", 0.2461, 0.3438, 0.7482], ["Ni", "2a", 0, 0, 0], ["Ir", "2d", 0, 0.5, 0.5]], "relaxed_in": "r²SCAN+rVV10", "starting_structure": "a calculated one from the Alexandria database"}, "ground_state": {"method": "r²SCAN+rVV10", "program": "our DFT code", "energy_above_hull_meV_per_atom": 89, "magnetic_order": "ferromagnetic", "kind_of_order_is_decided_in_this_method": false}, "notes_on_the_results": {"notes": ["At Ir, a coarser mesh of k-points changes the gradient by 10%.", "By Löwdin's projections in our DFT code, Ir's d orbitals hold 8.38 electrons, and dxy + dx²−y² − (dxz + dyz)/2 − dz² is −0.01, with z along the axis of Vzz. These counts move charge from anions to cations, so they compare only between sites with like neighbours, and to about 0.03 electron. A positive imbalance makes Vzz more positive, but uneven p orbitals, which aren't counted, often outweigh it.", "The gradient at Ir is less sure than the known error says.", "The gradient at Ni is less sure than the known error says. In our repeats of gradients over 0.3 × 10²¹ V/m² that passed our other checks, our DFT code's and VASP's sizes differed by over a quarter at 17 of 48 sites of Ni, against 4% of the sites of most other elements.", "At Sr1, Sr2 and Ni, a coarser mesh of k-points may change the gradient by up to a quarter, or by 0.04 × 10²¹ V/m² where it is small.", "Where the asymmetry is near 1, Vzz's sign and axis say little.", "The remaining notes are on the crystal's structure and ground state.", "The magnetic order is undecided, since no order with opposed spins was tried. DFT often gives a metal weak moments that the real one lacks, so this one's may not be real."]}, "run_times": {"this_property": ["Our DFT code, r²SCAN+rVV10 single point with electric field gradients (8 atoms, 11×11×11 k-mesh, spin-polarised): 6.8 min on 16 vCPUs (Intel Xeon).", "Our DFT code, r²SCAN+rVV10 single point with electric field gradients on a coarser k-mesh as a check (8 atoms, 600 k-points, spin-polarised): 2.6 min on 16 vCPUs (Intel Xeon).", "Our DFT code, r²SCAN+rVV10 single point, 2 runs (8 atoms, 288 k-points, spin-polarised): 2.4 to 6.0 min each on 16 vCPUs.", "Together these used 4.8 vCPU-hours."]}}